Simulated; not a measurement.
{"formula": "MnIrSn", "space_group": "F-43m", "property": "relaxed structure and ground state", "method": {"name": "r²SCANh", "program": "dft", "in_general": "The crystal is relaxed with density functional theory in a plane-wave PAW code, using r²SCANh, a hybrid of r²SCAN with a tenth of exact exchange, with spin. DFT starts from a learned potential's guess (PET-MAD or PET-OMat) where that lies near the starting structure, and from the starting structure too where the guess goes far. A few collinear magnetic orders are tried wherever a moment survives, and the relaxation keeps the starting symmetry unless such an order lowers it. All this is at 0 K, for perfectly ordered crystals, without zero-point energy, spin–orbit coupling, a Hubbard U or long-range dispersion forces. Here r²SCAN relaxes each crystal first and searches its magnetic orders. r²SCANh then relaxes it again on a coarser k-mesh, and its energy is corrected to the usual mesh by the change that r²SCAN shows between the two. That leaves an error of about 2 meV per atom in an insulator, and up to 20 in a metal. Where both functionals give a crystal no moments and a gap of over 0.15 eV, and r²SCAN shows that the coarser mesh displaces its structure, that is corrected in the same way.", "caveats": ["In a magnetic alloy or element, r²SCANh has several states of the d orbitals, and one of lower symmetry may lie below this one. In our tests in HSE06 one did in four of eight such metals, by 0.04 to 0.21 eV per atom. Opposed spins can themselves lower the symmetry and reach such a state, so the difference between the two orders may be off by as much."]}, "notes": ["In a magnetic alloy or element, r²SCANh has several states of the d orbitals, and one of lower symmetry may lie below this one. In our tests in HSE06 one did in four of eight such metals, by 0.04 to 0.21 eV per atom. Opposed spins can themselves lower the symmetry and reach such a state, so the difference between the two orders may be off by as much.", "r²SCANh began from r²SCAN's result, and ran on a coarser k-mesh. Its energy is corrected to the usual mesh by the change that r²SCAN shows between the two, which in a metal leaves it uncertain by 5 to 20 meV per atom."], "caution": "Some of these results are doubtful; see the notes after them.", "structure": {"cell": {"a": 6.147}, "sites": [["Mn", "4a", 0, 0, 0], ["Ir", "4c", 0.25, 0.25, 0.25], ["Sn", "4b", 0.5, 0.5, 0.5]], "relaxed_in": "r²SCANh", "starting_structure": "a calculated one from the Open Quantum Materials Database", "before_relaxation": {"space_group": "F-43m", "cell": {"a": 6.149}, "sites": [["Mn", "4a", 0, 0, 0], ["Ir", "4c", 0.25, 0.25, 0.25], ["Sn", "4b", 0.5, 0.5, 0.5]]}}, "values": {"volume_Å3_per_atom": 19.36, "density_g_per_cm3": 10.46, "formation_energy_eV_per_atom": -0.38, "band_gap_eV": 0.0, "magnetic_order": "antiferromagnetic", "net_spin_moment_μB_per_formula_unit": 0.0, "largest_atomic_spin_moment_μB": 4.1}, "notes_on_the_results": {"notes": ["Relaxed MnIrSn: space group F-43m, 3 atoms in the primitive cell, 19.36 Å³ per atom, 10.46 g/cm³", "Neighbours: Mn has 4 Ir at 2.66 Å and 6 Sn at 3.07 Å. Ir has 4 Mn at 2.66 Å and 4 Sn at 2.66 Å. Sn has 4 Ir at 2.66 Å and 6 Mn at 3.07 Å.", "Formation energy: −0.380 eV per atom, from antiferromagnetic δ-Mn (space group Im-3m, not its usual form), fcc Ir (space group Fm-3m) and grey Sn (space group Fd-3m).", "Magnetism: antiferromagnetic, with no net moment. Spins are opposed in half of the Mn–Mn pairs at 4.35 Å and in all at 6.15 Å. The spins form alternating (111) layers, 3.5 Å apart. The moments within atomic spheres, whose radii are about 0.4 of each atom's shortest bond and so grow with it, are Mn ±4.10, Ir ±0.05 μB. r²SCAN searched the magnetic orders from six collinear starts, and its best with opposed spins was then relaxed in r²SCANh, as were parallel spins. In r²SCANh it lies 185 meV per Mn below them, give or take 60 on these k-meshes. In r²SCAN itself, the best order with opposed spins lies 175 meV per Mn below parallel spins.", "This order shifts atoms by up to 0.04 Å, which is averaged out in the structure above.", "r²SCAN had relaxed the crystal to 19.26 Å³ per atom.", "Band gap (r²SCANh): none, so it is a metal."]}, "run_times": {"this_calculation": ["The learned potential PET-OMat, first guess at the structure, which DFT may not use (3 atoms): 10 s on 4 vCPUs (AMD EPYC).", "r²SCAN single point, 12 runs (spin-polarised): from 3 s (3 atoms, 6×6×6 k-mesh) to 59 s (12 atoms, 128 k-points, light settings) on 4 vCPUs, summing to 3.8 min.", "r²SCAN single point (12 atoms, 128 k-points, spin-polarised, light settings): 16 s on 16 vCPUs (Intel Xeon).", "r²SCAN relaxation (3 atoms, 9×9×9 k-mesh, spin-polarised, 4 steps): 6 s on 4 vCPUs (AMD EPYC).", "r²SCAN relaxation, 2 runs (spin-polarised): 11 s (6 atoms, 392 k-points, 5 steps) and 17 s (3 atoms, 15×15×15 k-mesh, 4 steps) on 16 vCPUs (Intel Xeon).", "r²SCANh single point, 4 runs (spin-polarised): from 43 s (3 atoms, 8×8×8 k-mesh) to 2.8 min (6 atoms, 256 k-points) on 16 vCPUs, summing to 7.1 min.", "r²SCANh relaxation, 2 runs (spin-polarised, 4 steps): 3.9 min (3 atoms, 8×8×8 k-mesh) and 8.7 min (6 atoms, 256 k-points) on 16 vCPUs (Intel Xeon).", "Together these used 5.7 vCPU-hours."]}}